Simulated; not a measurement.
{"formula": "LaScAs", "space_group": "P4/nmm", "property": "orbital make-up of the electronic states", "method": {"name": "r²SCAN+rVV10, with Löwdin's projections of the states", "program": "our DFT code", "known_error": "In our tests on 61 crystals, our DFT code and VASP agreed within 0.05 eV on a centre and 1 point on a share nine times in ten, but another choice of orbitals often changes a share by 10 to 60% of itself, and typically moves a centre by 0.1 eV, or by 0.3 for an early metal's d and 0.7 for a metal's p."}, "notes": ["Our DFT code projects the states on free atoms' orbitals, made orthogonal by Löwdin's method, and our own script averages over energy, so counts and shares are approximate.", "A shell's centre is the mean energy of the middle 80% of its filled states, over all its element's atoms, and its marks are the means around their 10% and 90% points. Its count includes its share of the bonds, so a formally empty shell has one too.", "Energies are from the Fermi level, and states are counted down to −12 eV, or −17 for La 5d, Sc 3d, As 4s and As 4p. A shell may have gaps between its marks, so its centre is a mean and needn't be a level. Weight in a distant band can pull a mark far out, and the centre too.", "Densities of states are of both spins, and are converged to about 5%, except beside narrow peaks and in dips. Those at the Fermi level are averaged over about 0.1 eV, so beside a steep edge they take in its tail.", "The rest of the states lies in shells that aren't named, such as most elements' outer s, or in no orbital, as between the atoms. Most metals' empty p shells aren't projected on, so their neighbours' counts and shares take in part of that weight.", "The d shells of La and Sc are wide enough to take in part of the neighbours' states, so their weight in the filled states and at the Fermi level can be too high.", "The f shell of La is empty in the free atom, so its count is mixed in from other states, and its weight in the filled states and at the Fermi level depends much on the projection.", "The remaining notes are on the crystal's structure and ground state.", "r²SCAN+rVV10 can give a metal moments that are too large, or that the real one lacks, and can choose the wrong order."], "caution": "The crystal's structure or ground state is in some doubt; see the notes after the results.", "values": {"filled_shells": {"La 5d": {"electrons_per_atom": 2.2, "centre_eV": -1.98, "lower_mark_eV": null, "upper_mark_eV": -0.4}, "La 4f": {"electrons_per_atom": 0.1, "centre_eV": -1.71, "lower_mark_eV": -4.6, "upper_mark_eV": -0.2}, "Sc 3d": {"electrons_per_atom": 1.9, "centre_eV": -1.46, "lower_mark_eV": -4.8, "upper_mark_eV": -0.2}, "As 4s": {"electrons_per_atom": 1.5, "centre_eV": -11.12, "lower_mark_eV": -11.3, "upper_mark_eV": -10.5}, "As 4p": {"electrons_per_atom": 3.8, "centre_eV": -3.25, "lower_mark_eV": -4.2, "upper_mark_eV": -2.4}}, "states_at_the_fermi_level_per_eV_per_atom": 0.45, "mean_states_per_eV_per_atom_in_ranges_from_the_fermi_level": {"−1.5 to 0 eV": 0.66, "−0.3 to 0 eV": 0.49, "0 to 0.3 eV": 0.79, "0 to 1.5 eV": 0.95}, "shares_at_the_fermi_level_percent": {"Sc 3d": 57, "La 5d": 24, "As 4p": 5, "La 4f": 5, "As 4s": 1, "the rest": 8}, "states_at_the_fermi_level_per_eV_per_atom_of_its_element": {"La 5d": 0.32, "La 4f": 0.066, "Sc 3d": 0.76, "As 4s": 0.011, "As 4p": 0.066}}, "structure": {"origin_choice": 2, "cell": {"a": 4.216, "c": 8.372}, "sites": [["La", "2c", 0.25, 0.25, 0.354], ["Sc", "2a", 0.75, 0.25, 0], ["As", "2c", 0.25, 0.25, 0.7671]], "relaxed_in": "r²SCAN+rVV10", "starting_structure": "a calculated one from the Alexandria database"}, "ground_state": {"method": "r²SCAN+rVV10", "program": "our DFT code", "energy_above_hull_meV_per_atom": 33, "magnetic_order": "ferromagnetic", "kind_of_order_is_decided_in_this_method": false}, "notes_on_the_results": {"notes": ["Part of La 5d lies far down, among the s bands, which pull its lower mark down to −6.4 eV, so that isn't given as a value.", "Within 1.5 eV of the Fermi level the density of states, per eV and atom and averaged over about 0.1 eV, is highest (1.41) at the upper end of that range. Within 1.5 eV of the Fermi level it is lowest (0.041) at the lower end of that range.", "The remaining notes are on the crystal's structure and ground state.", "The magnetic order is undecided, since a rougher run with opposed spins, which are slight within the atomic spheres, ended near or below parallel spins and wasn't followed up."]}, "run_times": {"this_property": ["Our DFT code, r²SCAN+rVV10 single point with density of states (6 atoms, 405 k-points, 2,048-point k-mesh for the density of states, spin-polarised): 20 s on 16 vCPUs (AMD EPYC)."]}}